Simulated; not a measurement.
{"formula": "GaSbO4", "space_group": "Cmmm", "property": "Seebeck coefficient against doping and temperature", "of": {"carriers": "holes"}, "method": {"name": "Boltzmann equation at a constant relaxation time, on HSE06's bands with spin–orbit coupling, as our own script fitted them to its levels and r²SCAN's", "program": "The DFT code and BoltzTraP2 26.3.1", "known_error": "In our only tests with gaps over 1 eV in r²SCAN, on three oxides and TiCoSb, whose gaps reach 2.2 eV, it fell short of all 14 measured coefficients, typically by a third."}, "notes": ["BoltzTraP2 interpolated the bands from 165 k-points that symmetry leaves distinct, and misses further points near the edges by about 1 meV.", "Each mass is that of one parabolic band with as many holes and the same conductivity or Seebeck coefficient.", "The values without an axis are for grains of all orientations side by side.", "While one sign of carrier conducts, the coefficient depends on how the relaxation time changes with energy, and not on its length. The second set of values has scattering in proportion to the density of states, which in doped crystals missed measurements by more, nearly always falling short, and sometimes had the wrong sign.", "Doping only moves the Fermi level in the static crystal's bands, which is crude at 10²¹ per cm³. Phonon drag and polarons are left out, and whether the crystal can be so doped or so heated isn't calculated.", "The remaining notes are on the crystal's structure and ground state.", "The gap in r²SCAN is typically 20 to 30% too narrow, by our tests."], "caution": "Some of these results are doubtful; see the notes after them.", "values": {"net_doping_per_cm3": [1e+18, 1e+19, 1e+20, 1e+21], "seebeck_coefficient_microvolt_per_K": {"300 K": [536, 340, 159, 50], "600 K": [635, 438, 246, 98], "900 K": [699, 502, 307, 142]}, "seebeck_coefficient_with_scattering_by_density_of_states_microvolt_per_K": {"300 K": [479, 284, 111, 16], "600 K": [571, 373, 184, 40], "900 K": [626, 428, 234, 68]}, "seebeck_coefficient_by_axis_microvolt_per_K": {"a": {"300 K": [538, 341, 160, 49], "600 K": [636, 438, 246, 95], "900 K": [696, 498, 304, 134]}, "b": {"300 K": [534, 338, 156, 44], "600 K": [629, 431, 240, 88], "900 K": [690, 492, 297, 131]}, "c": {"300 K": [536, 340, 159, 56], "600 K": [640, 443, 253, 111], "900 K": [714, 516, 322, 162]}}, "conductivity_over_relaxation_time_1e18_per_ohm_m_s": {"300 K": [0.019, 0.19, 1.9, 15], "600 K": [0.017, 0.17, 1.7, 14], "900 K": [0.015, 0.15, 1.5, 13]}, "conductivity_over_relaxation_time_by_axis_1e18_per_ohm_m_s": {"a": {"300 K": [0.026, 0.26, 2.5, 20], "600 K": [0.024, 0.24, 2.3, 19], "900 K": [0.021, 0.21, 2.0, 17]}, "b": {"300 K": [0.017, 0.17, 1.6, 12], "600 K": [0.015, 0.15, 1.4, 11], "900 K": [0.012, 0.12, 1.2, 9.9]}, "c": {"300 K": [0.016, 0.15, 1.5, 13], "600 K": [0.014, 0.14, 1.4, 12], "900 K": [0.013, 0.13, 1.3, 12]}}, "fermi_level_below_the_valence_band_top_eV": {"300 K": [-0.1, -0.04, 0.04, 0.22], "600 K": [-0.25, -0.13, 0.0, 0.2], "900 K": [-0.43, -0.26, -0.07, 0.17]}, "conductivity_mass_in_electron_masses": {"300 K": [1.4, 1.5, 1.5, 1.9], "600 K": [1.6, 1.6, 1.7, 2.0], "900 K": [1.8, 1.8, 1.9, 2.1]}, "seebeck_mass_in_electron_masses": {"300 K": [1.4, 1.4, 1.4, 1.7], "600 K": [1.5, 1.5, 1.5, 1.8], "900 K": [1.6, 1.6, 1.7, 1.9]}, "highest_power_factor_over_relaxation_time_1e10_W_per_m_K2_s": {"300 K": 4.8, "600 K": 14, "900 K": 26}, "doping_at_that_power_factor_per_cm3": {"300 K": 2e+20, "600 K": 6e+20, "900 K": 1e+21}, "seebeck_coefficient_at_that_power_factor_microvolt_per_K": {"300 K": 129, "600 K": 123, "900 K": 142}, "gap_of_these_bands_eV": 3.05}, "structure": {"cell": {"a": 6.38, "b": 6.614, "c": 3.063}, "sites": [["Ga", "2a", 0, 0, 0], ["Sb", "2c", 0.5, 0, 0.5], ["O", "4h", 0.1935, 0, 0.5], ["O", "4i", 0, 0.3052, 0]], "relaxed_in": "r²SCAN", "starting_structure": "a calculated one from the Materials Project"}, "ground_state": {"method": "r²SCAN", "program": "dft", "energy_above_hull_meV_per_atom": 0, "magnetic_order": "none"}, "notes_on_the_results": {"notes": ["The bands are r²SCAN's, corrected by a fit to HSE06's own levels at 72 k-points. Near the edges the fit misses a point that is left out of it by about 2 meV, on average.", "The bands have a gap of 3.05 eV, against a gap of 1.94 eV in r²SCAN with spin–orbit coupling.", "Within 0.3 eV of their top, the valence bands have maxima at Γ (one valley).", "The highest power factor is sought among the dopings of 10¹⁷ to 10²¹ per cm³ that give the coefficient the carriers' own sign, and leave the Fermi level within 0.5 eV of the gap. At 900 K it is still rising at one of those limits."]}, "run_times": {"this_property": ["r²SCAN+SOC single point with band energies (6 atoms, 128 k-points, bands at 105 k-points): 6 s on 16 vCPUs (AMD EPYC).", "r²SCAN+SOC single point with band energies, 3 runs (6 atoms, 128 k-points): from 11 s (bands at 24 k-points) to 14 s (bands at 29 k-points) on 4 vCPUs (Intel Xeon), summing to 38 s.", "Gaussian-process model of a hybrid's correction to the bands, 3 runs: 1 s each on 4 vCPUs (AMD EPYC), summing to 3 s.", "HSE06+SOC single point with band energies, 2 runs (6 atoms, 90 k-points, light settings): 30 s (bands at 20 k-points) and 35 s (bands at 28 k-points) on 16 vCPUs.", "BoltzTraP2, band interpolation and Boltzmann transport (6 atoms, 5 bands, 165 irreducible k-points): 8 s on 4 vCPUs (AMD EPYC).", "BoltzTraP2, band interpolation and search for valleys (6 atoms, 5 bands, 165 irreducible k-points): 3 s on 4 vCPUs (AMD EPYC).", "Together these used 22 vCPU-minutes."]}}